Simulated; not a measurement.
{"formula": "V5Rh4Pt", "space_group": "P4/mmm", "property": "electric field gradients and quadrupole couplings", "method": {"name": "r²SCAN", "program": "dft", "known_error": "In our tests on 74 crystals, none a known magnet or with a U, 83 quadrupole couplings lay typically 10% from the measured ones, but small ones can be far off, and in four salts with nearly degenerate d orbitals Fe's Mössbauer splittings were mostly 1.6 to 3 times too large."}, "notes": ["Spin–orbit coupling is left out, which can move the gradients at and beside Pt. In our tests it moved some heavy elements' by next to nothing, and Bi's in Bi₂Se₃ by over half.", "The gradients are those of the magnetic state, whose order, uneven filling of the orbitals or slight distortion can give a site a gradient or an asymmetry that the structure's symmetry forbids.", "The remaining notes are on the crystal's structure and ground state.", "r²SCAN can give a metal moments that are too large, or that the real one lacks, and can choose the wrong order."], "caution": "Some of these results are doubtful; see the notes after them.", "values": {"sites": null}, "structure": {"cell": {"a": 2.717, "c": 18.392}, "sites": [["V", "1a", 0, 0, 0], ["V", "2g", 0, 0, 0.1973], ["V", "2g", 0, 0, 0.3946], ["Rh", "2h", 0.5, 0.5, 0.0984], ["Rh", "2h", 0.5, 0.5, 0.2951], ["Pt", "1d", 0.5, 0.5, 0.5]], "relaxed_in": "r²SCAN", "starting_structure": "a calculated one from the Alexandria database"}, "ground_state": {"method": "r²SCAN", "program": "dft", "energy_above_hull_meV_per_atom": 43, "magnetic_order": "antiferromagnetic"}, "notes_on_the_results": {"notes": ["The gradients are for atoms at rest. Vzz is the tensor's principal value of largest size, in 10²¹ V/m², and η its asymmetry. A site's number counts its element's sites in the structure's order. None is given as a value, since a gradient at Pt didn't settle.", "The gradient at Pt didn't settle, since its Vzz of about +2.00 changes by 0.54 on a coarser mesh of k-points.", "Vzz at other sites: V1 +1.26, V2 +1.25, V3 +2.66, Rh1 +5.68, Rh2 +5.15.", "At another element's site that isn't called unsure, a coarser mesh of k-points may change the gradient by up to a quarter, or by 0.04 × 10²¹ V/m² where it is small."]}, "run_times": {"this_property": ["r²SCAN single point with electric field gradients, 2 runs (20 atoms, spin-polarised, 800 eV cutoff): 2.3 min (324 k-points) and 3.4 min (676 k-points) on 16 vCPUs (AMD EPYC)."]}}